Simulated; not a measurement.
{"formula": "Cr3O8", "space_group": "Pnnm", "property": "refractive index and optical absorption", "method": {"name": "r²SCAN+U by independent particles, moved to HSE06's gap, without excitons, local fields, phonons or spin–orbit coupling", "program": "dft", "known_error": "We have no test on magnets, and in our tests on 54 other crystals with direct gaps over 1.2 eV, it missed the refractive index measured below the gap by 3% on average."}, "notes": ["HSE06 can hold up moments and open a false gap in a compound that is really a metal, as many with one d electron or a mixed valence are.", "The onsets share the error of HSE06's gap. In our tests on 44 magnetic insulators of 3d metals, HSE06 missed the measured gap, mostly an edge of absorption, by 0.7 eV on average, and was usually too wide.", "The remaining notes are on the crystal's structure and ground state.", "r²SCAN+U can choose the wrong magnetic order, or give one to a crystal that really has none."], "caution": "Some of these results are doubtful; see the notes after them.", "structure": {"cell": {"a": 7.147, "b": 7.988, "c": 5.355}, "sites": [["Cr", "2a", 0, 0, 0], ["Cr", "4g", 0.3042, 0.3195, 0], ["O", "4g", 0.0971, 0.2259, 0], ["O", "4g", 0.4636, 0.1876, 0], ["O", "8h", 0.1743, 0.943, 0.246]], "relaxed_in": "r²SCAN+U (U = 1 eV on Cr)", "starting_structure": "a calculated one from the Alexandria database"}, "values": {"refractive_index_at_long_wavelengths": 2.47, "electronic_permittivity": 6.1, "refractive_index_at_589_nm": 3.42, "refractive_index_at_589_nm_by_polarisation": {"along a": 3.02, "along b": 2.74, "along c": 4.3}, "birefringence_at_long_wavelengths": 0.281, "birefringence_at_589_nm": 1.559, "abbe_number": null, "onset_of_direct_absorption_at_1_per_μm_eV": 1.58, "onset_above_band_gap_eV": 0.04, "onset_of_direct_absorption_at_10_per_μm_eV": 2.14, "direct_absorption_at_589_nm_per_μm": 5.7, "efficiency_of_an_ideal_solar_cell_0.5_μm_thick_by_direct_absorption_percent": 29.8}, "ground_state": {"method": "r²SCAN+U", "program": "dft", "energy_above_hull_meV_per_atom": 54, "magnetic_order": "ferromagnetic"}, "notes_on_the_results": {"notes": ["Every transition is moved up by 1.16 eV, which makes the least direct gap 1.54 eV, as in HSE06. That is also its band gap.", "The transition across r²SCAN+U's least direct gap, at Γ, is forbidden or nearly so: its Kane energy 2|p|²/m is under 0.01 eV. The first transition at that point whose mean Kane energy is 1 eV or more lies 1.90 eV higher.", "Some polarisation reaches 1 per μm at 1.55 eV, and at 1.65 eV all of them do, a spread of 0.10 eV. By axis, it is first reached at 1.64 eV along a, 1.65 eV along b and 1.55 eV along c.", "Up to 9 eV, the mean ε₂, smoothed by 0.1 eV, has peaks of 6.5 at 2.2 eV, 5.7 at 4.0 eV, 6.5 at 4.9 eV and 4.8 at 8.0 eV.", "Light of 589 nm lies above the direct gap, so the index there is the real part of a complex one, which we haven't tested and which can change fast with the wavelength. The mean index doesn't rise from 656 nm to 486, where it is 2.84 and 2.35, so it has no Abbe number.", "Sunlight (AM1.5G) offers 27.6 mA/cm² above the band gap of 1.54 eV, of which a film 500 nm thick on a mirror, with no reflection at its front, absorbs 26.1. With only the radiative loss of a perfect absorber with that gap, a film's efficiency would be 29.8%. That is as uncertain as the absorption near the edge.", "The shift exceeds the gap that it corrects, so the strength of the absorption near the edge is uncertain. Where that absorption is strong, the index is uncertain too, even at long wavelengths. In a magnet one shift for all transitions is crude, and those within an ion's own shell, which colour many such crystals, are missing.", "The remaining notes are on the crystal's structure and ground state.", "In our tests on oxides of tetravalent or pentavalent Cr, so narrow a gap in r²SCAN with a U was typically a quarter of HSE06's. So it may be several times too narrow, though the only one that we could set against measurement was too wide."]}, "run_times": {"this_property": ["HSE06 single point with band energies (22 atoms, 36 k-points, bands at 10 k-points, spin-polarised): 57 s on 16 vCPUs (AMD EPYC).", "r²SCAN+U single point with independent-particle optics (22 atoms, 192 k-points, 188 bands, k·p interpolation between the k-points, spin-polarised): 88 s on 16 vCPUs (AMD EPYC).", "r²SCAN+U single point with independent-particle optics (22 atoms, 192 k-points, 1 k-point for the optics, 56 empty bands, spin-polarised): 56 s on 16 vCPUs (AMD EPYC).", "Together these used 54 vCPU-minutes."]}}